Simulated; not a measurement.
{"formula": "YIr", "space_group": "Pm-3m", "property": "an error bar on a formation energy", "method": {"name": "BEEF-vdW's ensemble, starting from the crystal as relaxed in r²SCAN", "program": "VASP 6.6.1", "settings": {"compare": "elements"}, "run_in": "BEEF-vdW", "as_run": ["Energies in BEEF-vdW, by VASP. Each spread is one standard deviation over its ensemble of functionals, with the structures and densities held.", "The crystal was relaxed again in BEEF-vdW, from its ground state's magnetic order, and its volume grew by 2.3% and it lost its moments."], "by_quantity": ["formation energy: BEEF-vdW, with its ensemble's spread"], "in_general": "The crystal, its elements and competing phases are relaxed in BEEF-vdW, a trained functional with an ensemble of variants (Wellendorff et al., 2012). Of our 124 nonmagnetic compounds, 65% had a measured enthalpy within one spread. BEEF-vdW's formation enthalpies were 0.18 eV per atom too shallow for insulators, 0.12 for carbides, nitrides and borides, and about right for intermetallics. The spread misses errors that all variants share, as in NiO. VASP gives the energies, their parts, forces and stresses, and ASE makes the ensemble's members from the parts. Our own scripts step the structures to their minima, take differences between phases, and work out the members' spread and shares."}, "notes": ["Energies in BEEF-vdW, by VASP. Each spread is one standard deviation over its ensemble of functionals, with the structures and densities held.", "It wasn't set against any competing phase.", "All the ensemble's functionals are GGAs, so its spread leaves out what a U or exact exchange would do to d or f electrons with moments. Our 124 test compounds had no moments."], "structure": {"cell": {"a": 3.417}, "sites": [["Y", "1a", 0, 0, 0], ["Ir", "1b", 0.5, 0.5, 0.5]], "relaxed_in": "r²SCAN", "starting_structure": "a measured one from the Crystallography Open Database"}, "values": {"formation_energy_in_BEEF-vdW_in_eV_per_atom": -0.841, "spread_of_the_formation_energy_over_BEEF-vdW's_ensemble_in_eV_per_atom": 0.224}, "notes_on_the_results": {"notes": ["The crystal was relaxed again in BEEF-vdW, from its ground state's magnetic order, and its volume grew by 2.3% and it lost its moments.", "Formation energy: −0.841 eV per atom, with a spread of 0.224, from hcp Y (space group P6_3/mmc) and fcc Ir (space group Fm-3m)."], "on_the_method": {"uncertainty_of_the_calculation": {"formation energy": "0.22 eV per atom"}}}, "run_times": {"this_calculation": ["VASP, BEEF-vdW single point (4 atoms, 64 k-points, spin-polarised, light settings): 36 s on 16 vCPUs (AMD EPYC).", "The learned potential PET-OMat, finite-difference Hessian to precondition DFT's relaxation, 5 runs (4 atoms): 7 to 10 s each on 4 vCPUs (AMD EPYC), summing to 38 s.", "VASP, BEEF-vdW relaxation, 5 runs (4 atoms): from 2.1 min (216 k-points, spin-polarised, 4 steps) to 6.0 min (1,296 k-points, spin-polarised, 3 steps) on 16 vCPUs, summing to 20 min.", "VASP, BEEF-vdW single point with its error ensemble, 3 runs: from 21 s (1 atom, 19×19×19 k-mesh) to 86 s (4 atoms, 1,296 k-points) on 16 vCPUs, summing to 2.4 min.", "Together these used 6.1 vCPU-hours."]}}